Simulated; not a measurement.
{"formula": "Zr2Au3Al", "space_group": "Fmmm", "property": "optical response and colour of a metal", "method": {"name": "r²SCAN", "program": "dft", "known_error": "In our tests on 21 metals, its reflectance near 633 nm missed the measured one by 4 percentage points in the median, but by 19 to 28 in copper, TiN and AuAl₂, and in an earlier test by 38 in VN."}, "notes": ["The spectrum is that of independent particles, without local fields or spin–orbit coupling. The free electrons' damping isn't calculated, but taken as 0.1 eV. The transitions between bands are smeared by 0.1 eV, and their lifetimes, which would smooth peaks and dips, are left out.", "A reflectance is a flat surface's at normal incidence, and the colour is that of its mirror reflection in daylight. They and ε are means over polarisations. The film is free-standing and has that mean ε, and the sunlight is AM1.5G. The sphere is far smaller than the wavelength, and a value for a range is a mean over photon energy.", "r²SCAN puts the filled d bands of Au too high, so any transitions from them begin too low, in a true metal by some tenths of an eV.", "The lowest plasmon is taken as the first energy at which ε₁ rises through zero with an ε₂ under 2, or under 5 if that zero is sharp. The strongest peak of energy loss can lie far higher. Over 8 eV ε₁ often grazes zero, so the plasmon can be many eV wide, and another zero could have counted. Its energy hasn't been tested against measurement."], "structure": {"cell": {"a": 5.893, "b": 9.276, "c": 16.044}, "sites": [["Zr", "8f", 0.25, 0.25, 0.25], ["Zr", "8g", 0.2451, 0, 0], ["Au", "8i", 0, 0, 0.1708], ["Au", "16m", 0, 0.2389, 0.4138], ["Al", "8i", 0, 0, 0.3325]], "relaxed_in": "r²SCAN", "starting_structure": "a calculated one from the Alexandria database"}, "values": {"unscreened_plasma_energy_of_free_electrons_eV": 4.72, "least_unscreened_plasma_energy_over_polarisations_eV": 2.93, "polarisation_of_plasmon_and_onset": "along a", "lowest_plasmon_eV": 13.25, "interband_onset_eV": null, "reflectance_percent": {"450 nm": 55, "550 nm": 61, "633 nm": 62, "650 nm": 61}, "permittivity_at_633_nm": {"ε1": -6.6, "ε2": 24}, "interband_ε2": {"0.5 eV": 53, "0.75 eV": 32, "1 eV": 32, "1.25 eV": 30, "1.5 eV": 28, "2 eV": 23, "3 eV": 11, "5 eV": 9.4}, "plasmonic_quality_−ε1/ε2_at_633_nm": 0.27, "colour_CIELAB": {"L*": 82, "a*": -2, "b*": 5, "C*": 6}, "sunlight_absorbed_by_an_opaque_piece_percent": 39, "daylight_through_a_10_nm_film_percent": 22, "width_of_hyperbolic_range_eV": 0.0, "absorption_of_a_small_sphere_in_water_um2_per_um3": {"400 to 700 nm": 15, "700 to 1350 nm": 4.3}, "mean_interband_ε2_from_800_to_2500_nm": 33}, "ground_state": {"method": "r²SCAN", "program": "dft", "energy_above_hull_meV_per_atom": 35, "magnetic_order": "none"}, "notes_on_the_results": {"notes": ["The free electrons' plasma energy is 4.72 eV (7.0 along a, 3.0 along b and 2.9 along c). The plasmon is given for light polarised along a, where the crystal conducts best. That polarisation's ε₁ first rises through zero at 4.21 eV, but with an ε₂ of 5.7 that is too damped to count as a plasmon. The lowest zero that is sharp, or has little loss, is the plasmon at 13.25 eV.", "Up to 8 eV, the mean ε₂ of the transitions between bands has a local peak of 10 at 5.4 eV. For light polarised along a, the ε₂ of the transitions between bands is already over 1 at 0.3 eV, the lowest energy that is looked at, so no onset is given. A clear window, in which it stays under 1 just above the plasmon, is looked for only where the plasmon lies under 5 eV.", "At 633 nm, by axis, ε is −25 + 27i along a, 2.6 + 20i along b and 2.6 + 25i along c. Depending on the polarisation, it reflects 77% along a, 52% along b and 55% along c, a contrast of 25 points.", "The absorption of a small sphere of it in water has no strong, clear peak between 0.5 and 5 eV, but rises to 49 μm² per μm³ by 5 eV. The sphere's plasmon needs ε₁ near −3.5 and a small ε₂.", "From 0.82 eV to 2.39 eV, ε₁ is negative for one polarisation and positive for another, and that is the widest of several such stretches. But to count as hyperbolic it has to be larger in size than ε₂ in both, and no such range is 0.05 eV wide. Within that stretch it comes nearest at 1.44 eV, where ε is −21 + 39i along a, 6.7 + 26i along b and 9.2 + 22i along c."]}, "run_times": {"this_property": ["r²SCAN single point with independent-particle optics (12 atoms, 288 k-points, 144-point k-mesh for the optics, 173 bands, k·p interpolation between the k-points): 1.8 min on 4 vCPUs (AMD EPYC)."]}}